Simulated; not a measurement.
{"formula": "CuZn3W4O16", "space_group": "P2", "property": "magnetic ground state among collinear orders", "method": {"name": "r²SCAN+U (U = 3 eV on Cu and 3 eV on W)", "program": "dft", "known_error": "It can choose the wrong order, or give one to a crystal that really has none, and on three antiferromagnets of divalent Cu in our tests, r²SCAN with a U made the strongest coupling 1.3 to 1.9 times the measured one. Its competing phases and elements may have used one too. Put on one zero, their energies agreed within 0.13 meV per atom in nine of ten, but about one magnetic run in fifty ended in another state."}, "notes": ["The moments are spins alone, and a site's is that within a sphere whose radius is about 0.4 of its atom's shortest bond.", "A label such as O5 counts that element's sites, in the structure's order.", "The values with spin–orbit coupling rest on a further run, with no atom moved and the spins started along c. All the others leave it out.", "In our tests on ten oxides and oxychlorides of divalent Cu, the gap in r²SCAN with a U missed measured ones by 0.4 eV on average, and was from 1.0 too narrow to 0.4 too wide."], "caution": "Some of these results are doubtful; see the notes after them.", "values": {"magnetic_order": "ferromagnetic", "kind_of_order_is_decided_in_this_method": false, "net_moment_μB_per_formula_unit": 1.0, "magnetisation_T": 0.044, "site_moments_μB": {"Cu": 0.76, "O5": 0.05}, "with_spin_orbit": {"sizes_of_spin_moments_μB": {"Cu": 0.76}, "net_spin_moment_μB_per_formula_unit": 1.0}, "without_it_on_the_same_k_points": {"sizes_of_spin_moments_μB": {"Cu": 0.76}, "net_spin_moment_μB_per_formula_unit": 1.0}, "list_of_orders": [{"order": "spins opposed in all of the Cu–Cu pairs at 5.76 Å, all at 6.68 Å and all at 6.86 Å", "energy_meV_per_magnetic_atom": -0.5}, {"order": "spins opposed in none of the Cu–Cu pairs at 5.76 Å, all at 6.68 Å and all at 6.86 Å", "energy_meV_per_magnetic_atom": -0.5}, {"order": "spins opposed in none of the Cu–Cu pairs at 5.76 Å, all at 6.68 Å and none at 6.86 Å", "energy_meV_per_magnetic_atom": -0.4}, {"order": "spins opposed in all of the Cu–Cu pairs at 5.76 Å, all at 6.68 Å and none at 6.86 Å", "energy_meV_per_magnetic_atom": -0.4}, {"order": "parallel spins", "energy_meV_per_magnetic_atom": 0}]}, "structure": {"cell": {"a": 6.677, "b": 5.757, "c": 6.858, "beta": 92.67}, "sites": [["Cu", "1a", 0, 0.0077, 0], ["Zn", "1d", 0.5, 0.0165, 0.5], ["Zn", "2e", 0.2509, 0.6557, 0.7494], ["W", "1b", 0, 0.1537, 0.5], ["W", "1c", 0.5, 0.159, 0], ["W", "2e", 0.2496, 0.5184, 0.2513], ["O", "2e", 0.0424, 0.7092, 0.2011], ["O", "2e", 0.0499, 0.2318, 0.2379], ["O", "2e", 0.2036, 0.4424, 0.5154], ["O", "2e", 0.2067, 0.9609, 0.5515], ["O", "2e", 0.2868, 0.9707, 0.9541], ["O", "2e", 0.2994, 0.4447, 0.9864], ["O", "2e", 0.4547, 0.2328, 0.2644], ["O", "2e", 0.4559, 0.7138, 0.2992]], "relaxed_in": "r²SCAN+U (U = 3 eV on Cu and 3 eV on W)", "starting_structure": "a calculated one from the Materials Project"}, "ground_state": {"method": "r²SCAN+U", "program": "dft", "energy_above_hull_meV_per_atom": 5}, "notes_on_the_results": {"notes": ["By their coarse meshes of k-points, the list's energies can be several meV off.", "The lowest orders that were compared lie within 1 meV per magnetic atom of each other, so in this method the crystal would order only below about 10 K, if at all, unless other pairs of spins couple more strongly.", "The magnetic order is undecided, since the lowest states are too close to rank with confidence. One of them has opposed spins and no net moment, and the values are for another.", "No state is clearly lower than this one, of those found from nine collinear starts. The list's distances and energies, per Cu, are from rougher runs with fewer k-points, on the structure relaxed from parallel spins. With the full k-points, and relaxed only where that promised a gain, the best other state lies 0.5 meV per Cu lower. That is so slight that parallel spins are shown by convention. The gap depends on the order: in r²SCAN+U and on the same k-points, another state, with opposed spins and no net moment, has a gap that is 0.16 eV wider. The list leaves out further states, from 0.0 up.", "The electrons with a U may settle in several states, and this is the lowest that a search found in this cell."]}}